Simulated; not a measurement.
{"film": "amorphous In–Ga–Zn oxide (In:Ga:Zn = 2:3:1)", "defect": "one added H", "method": "Plane-wave PAW DFT in VASP 6.6.1, with the potentials In_d, Ga_d_GW, Zn, O and H, at 450 eV, in a periodic amorphous cell of about 72 metal atoms, made self-consistent at the one k-point (¼, ¼, ¼). Each run begins with a rough one in PBEsol, which in a charged cell gives a BRMIX warning, as it starts from neutral atoms. Every run is a single point at a structure that r²SCAN relaxed in our DFT code, in a cell that a learned potential had quenched. A defect's structure is a minimum from a search about one site. It needn't be the lowest there, nor its charge the stable one. The cell has one defect for about 100 O, and a uniform background cancels any charge. Its O are matched to the perfect film's by the least movement, which also names any vacant site, and a distance from the defect is from the nearest of that site and its H. r²SCAN and LAK are meta-GGAs, and HSE06 is a screened hybrid. A shift is a core electron's binding energy, as XPS sees it, less its element's mean in the perfect cell. An initial-state shift has no hole, and is that of the depth of r²SCAN's 1s level, for the metals too. A shift with the hole comes from the cost in total energy of taking an electron from one atom's O 1s, In 3d, Ga 2p or Zn 2p shell and out of the cell, while the valence electrons relax, without spin, and the atoms and the other core electrons are held. That cost less the 1s level's depth is set against its mean over eight O, or two atoms of that metal, drawn at random from the perfect cell, and the difference is added to the initial-state shift. A defect's cell is aligned with the perfect one on the levels of the half of the atoms that lie furthest from the defect. The atoms described are any hydroxyl's O, the nearest metal to any H on metal and, where electrons are trapped, the nearby metal or pair of metals whose spheres gain most s electrons in r²SCAN. Beside an H, those must also match the metals that hold the electrons in our DFT code. If that leaves no O or no metal, the most changed one is added, which is that within 4 Å whose 1s level the defect moves most, up or down. In, Ga and Zn count as bonded to O within 2.65, 2.35 and 2.5 Å, and to H within 2.45, 2.2 and 2.25, and H to O within 1.3.", "film's_making": "The film is modelled by 8 cubic, periodic and stoichiometric cells of 174 atoms, with no surface and no hydrogen of their own. A learned potential cooled each from a melt, at 10 K/ps from 1,900 to 700 K, at no pressure. r²SCAN relaxed the cells to zero pressure, though a cube keeps a shear stress of about 1 GPa, and aged them: it put a vacancy (neutral, and +2) or a proton at each O, or a hydride beside each metal atom, relaxed, undid that and relaxed again, and kept any form that was over 0.04 eV lower with no O–O or metal–metal bond. A wider search can still find lower ones. A sputtered or ALD film isn't made so, and its structure may differ.", "known_errors": "An initial-state shift can have the wrong sign beside a defect: in our first 450 or so defects, r²SCAN's hole added 0.4 to 1.0 eV at a hydroxyl, and took 0.3 to 1.0 eV from a metal with trapped electrons, 0.2 ± 0.1 from a hydride's metal and 0.1 ± 0.2 from an O beside a vacancy. Beside a charged defect that was alone, with no free carriers, the shifts would be roughly 0.2 eV higher for each positive charge and lower for each negative one, which can be 100% of them, and that isn't added. The few drawn atoms leave the zero of the shifts with a hole unsure by about 0.04 eV, or 8% of a shift of 0.5 eV. In five defects' cells, a cutoff of 600 eV or four k-points moved r²SCAN's shifts by at most 0.01 eV, or 2% of their mean size. Between gases, such shifts were within about 5% of those of PySCF with all electrons, though each metal had only two or three gases. No larger cell was tried, and no second code has repeated a film.", "lab_check": "Against hydroxyls' measured O 1s shifts in eight crystalline hydroxides and oxyhydroxides, r²SCAN's were 14% (0.16 eV) off on average, mostly too small, which passes our bar of 25%. LAK's and HSE06's were 12% off. In amorphous InGaZnO₄, ZnGa₂O₄ and ZnAl₂O₄, seven separations of O 1s from a metal's line, less the same in that metal's own oxide, were 92% (0.23 eV) off in r²SCAN, which misses that bar, though the sources themselves scatter by 0.1 to 0.3 eV. The shifts of metal–metal bonds in GaSe and InSe had the right sign and were 33% too small, but are too few for a test. No shift at a vacancy or a hydride was checked.", "series": "XPS shifts: added H atoms in amorphous In–Ga–Zn oxide (In:Ga:Zn = 2:3:1)", "cell": {"name": "cell 2, site 158", "atoms_with_no_defect": "In24 Ga36 Zn12 O102", "side_Å": 12.98, "film's_density_g/cm³": 5.81}, "charge": "+1", "hydrogen_is": "a hydroxyl", "atoms_within_4_Å_of_the_defect_or_described_below,_by_their_numbers_in_this_cell,_xyz_in_Å": "H 174: 0.00 0.00 0.00; O 151: 0.07 -0.82 -0.52; Ga 32: 1.50 -1.85 0.43; O 158: 1.00 2.31 0.20; Zn 65: 0.42 -0.06 -2.74; O 146: 2.72 -0.55 0.07; In 0: -1.93 -1.63 -1.25; O 149: -1.65 -0.18 2.50; O 97: -1.69 2.58 0.18; O 157: 0.97 -2.06 2.20; O 144: -2.96 0.19 -1.26; In 23: 1.19 2.17 2.35; O 171: -1.98 -2.77 0.55; O 127: 2.25 1.27 -2.30; In 4: -2.16 2.04 -1.86; O 125: -0.62 -2.03 -2.86; Ga 30: 3.20 -0.32 -1.73; Ga 43: -0.18 3.65 -0.18; O 87: -1.10 0.91 -3.41; In 21: -1.33 -2.23 2.72; O 88: 1.94 -1.25 -3.05; In 1: 2.96 2.60 -0.51; O 89: -0.70 2.46 3.07; O 78: 3.17 1.87 1.57", "about_this_form": ["A wider search in r²SCAN has since found a lower form at this site and charge.", "The perfect film here is a lower form of the cell, to which the search for this defect led, though the drawn atoms are the first form's."], "atoms": [{"line": "O 1s of atom 151", "is": "a hydroxyl's O", "neighbours_(and_how_many_O_each_metal_has)": "Ga at 2.00 Å (4 O), In at 2.28 Å (5 O), Zn at 2.37 Å (5 O); H at 0.974 Å", "from_the_defect_Å": 0.97, "in_the_perfect_film": "Ga at 1.85 Å (4 O), Zn at 2.04 Å (5 O), In at 2.10 Å (5 O)", "moved_from_there_Å": 0.14, "initial-state_shift_in_r²SCAN_eV": 1.43, "of_which_the_change_from_the_perfect_film_eV": 1.89, "shift_with_the_hole_eV": {"r²SCAN": 2.09, "LAK": 2.2, "HSE06": 2.13}}, {"line": "Ga 2p of atom 32", "is": "the most changed metal within 4 Å", "neighbours": "O at 1.81, 1.82, 1.86 and 2.00 Å; nearest metal Ga at 3.14 Å", "from_the_defect_Å": 2.42, "in_the_perfect_film": "O at 1.85, 1.85, 1.86 and 1.91 Å; nearest metal Ga at 3.12 Å", "moved_from_there_Å": 0.16, "initial-state_shift_in_r²SCAN_eV": 0.44, "of_which_the_change_from_the_perfect_film_eV": 0.61, "shift_with_the_hole_eV": {"r²SCAN": 0.51, "LAK": 0.48, "HSE06": 0.52}}], "other_atoms_within_4_Å": {"columns": "the atom (and its neighbours), its distance from the defect in Å, its initial-state shift in r²SCAN, and the change in that from the perfect film, in eV", "rows": ["O 158 (In2Ga) 2.52 -0.27 0.23", "Zn 65 (5 O) 2.77 0.74 0.57", "O 146 (Ga3) 2.78 0.01 0.29", "In 0 (5 O) 2.82 0.68 0.39", "O 149 (In2Ga) 3.00 -0.06 0.07", "O 97 (InGa2) 3.08 0.12 0.09", "O 157 (In3Ga) 3.17 0.67 0.18", "O 144 (In2Ga) 3.22 -0.02 0.14", "In 23 (5 O) 3.41 0.03 0.03", "O 171 (In2GaZn) 3.45 0.99 0.13", "O 127 (InGa2Zn) 3.45 0.32 0.18", "In 4 (5 O) 3.51 0.18 0.08", "O 125 (InGaZn2) 3.56 0.19 0.32", "Ga 30 (5 O) 3.65 0.41 0.17", "Ga 43 (4 O) 3.66 -0.19 0.09", "O 87 (InGaZn) 3.70 0.38 0.18", "In 21 (6 O) 3.75 0.41 0.06", "O 88 (Ga3Zn) 3.82 0.37 0.21", "In 1 (6 O) 3.97 0.08 0.17", "O 89 (In2Zn) 4.00 -0.41 0.02", "O 78 (In2Ga2) 4.00 -0.16 0.07"]}, "initial-state_shifts_in_r²SCAN_of_the_cell's_101_O_other_than_a_hydroxyl's": {"mean_change_from_the_perfect_film_of_the_13_within_4_Å_eV": 0.16, "greatest_eV": {"here": 1.13, "at_the_same_sites_in_the_perfect_film": 1.12}, "number_over_+0.8_eV": {"here": 3, "at_the_same_sites_in_the_perfect_film": 2}}, "rough_addition_to_the_shifts_beside_the_defect_if_it_were_alone,_with_no_background_or_free_carriers,_as_a_point_charge_in_the_film's_calculated_static_permittivity_eV": 0.2, "mean_seconds_for_one_hole_on_16_vCPUs,_with_the_last_two_starting_from_r²SCAN's_orbitals": {"the start in PBEsol": 239, "r²SCAN": 426, "LAK": 456, "HSE06": 2681}, "run_times": ["r²SCAN ground state, with core levels and field gradients, in VASP, 2 runs (174 to 175 atoms): 635 to 712 s each on 16 vCPUs (AMD EPYC, Intel Xeon).", "single points with a core hole in r²SCAN, then LAK, then HSE06, in VASP, 2 runs (175 atoms): 3,406 to 4,203 s each on 16 vCPUs (Intel Xeon).", "LAK ground state, with core levels and field gradients, in VASP (175 atoms): 751 s on 16 vCPUs (Intel Xeon).", "HSE06 ground state, with core levels and field gradients, in VASP (175 atoms): 3,996 s on 16 vCPUs (AMD EPYC)."]}